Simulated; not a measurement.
{"formula": "CaPdF4", "space_group": "I-4m2", "property": "relaxed structure and formation energy", "method": {"name": "r²SCAN", "program": "dft", "known_error": "On oxides and halides in our tests, it missed measured formation enthalpies by 0.07 eV per atom and volumes by 1% on average. Its competing phases and elements may have used any of our builds. Put on one zero, their energies agreed within 0.13 meV per atom in nine of ten, but about one magnetic run in fifty ended in another state."}, "notes": ["A learned potential took the relaxation's first steps, and DFT finished it. No distortion of lower symmetry was looked for, except any that an order of spins or orbitals brings, so the crystal may be unstable against one.", "The hull is built from a list of measured and predicted phases of these elements, in the same method. Most of those were relaxed by a learned potential and then loosely by DFT, which in a few left the potential's cell as it was.", "In our tests the cohesive energies of 22 transition metals missed by 0.4 eV per atom on average, and a compound carries its elements' errors in proportion.", "The formation energy is relative to fcc Ca, fcc Pd (ferromagnetic in r²SCAN, unlike the real metal; the moments lower that metal by about 10 meV per Pd atom) and F₂ molecules.", "In our tests on compounds of Rh, Ir, Pd, Pt or Au with oxygen or a halogen, the gap in r²SCAN was typically 30 to 50% narrower than HSE06's, which may itself be too wide."], "values": {"formation_energy_eV_per_atom": -2.698, "energy_above_hull_meV_per_atom": 131, "cohesive_energy_eV_per_atom": 4.31, "band_gap_eV": 2.15, "gap_is_direct": false, "least_direct_gap_eV": 2.3, "density_g_per_cm3": 4.24, "volume_Å3_per_atom": 14.53, "magnetic_order": "none", "dimensions_of_bonding": 3, "is_polar": false, "nearest_neighbours_Å": {"Pd–F": 1.96, "Ca–F": 2.42}, "neighbours": {"Ca": "8 F at 2.42 Å [CaF₈ cube]", "Pd": "4 F at 1.96 Å [PdF₄ square]", "F": "1 Pd at 1.96 Å and 2 Ca at 2.42 Å"}, "shortest_distances_of_other_pairs_Å": {"Ca–Pd": 3.14}, "lowest_mixture_of_other_formulas": [{"formula": "CaF2", "space_group": "Fm-3m", "share_of_atoms": 0.5, "formation_energy_eV_per_atom": -4.245, "structure_is_from": "the Materials Project"}, {"formula": "PdF2", "space_group": "Pa-3", "share_of_atoms": 0.5, "formation_energy_eV_per_atom": -1.412, "structure_is_from": "the Materials Project"}], "energy_above_that_mixture_meV_per_atom": 131}, "measured": ["Measured on CaPdF4 (KBrF4 type, I4/mcm): density 4.58 g/cm³ (X-ray)."], "structure": {"cell": {"a": 5.649, "c": 5.467}, "sites": [["Ca", "2a", 0, 0, 0], ["Pd", "2c", 0, 0.5, 0.25], ["F", "8h", 0.2457, 0.7457, 0.25]], "relaxed_in": "r²SCAN", "before_relaxation": {"source": "a calculated one from the Alexandria database", "space_group": "I-4m2", "cell": {"a": 5.743, "c": 5.59}, "sites": [["Ca", "2a", 0, 0, 0], ["Pd", "2c", 0, 0.5, 0.25], ["F", "8h", 0.245, 0.745, 0.25]]}}, "notes_on_the_results": {"notes": ["Through its 8 F, Ca shares edges with 4 Pd, and corners with 8 Ca. Through its 4 F, Pd shares edges with 4 Ca.", "Another structure of this formula, one from the Materials Project in space group I4/mcm, lies 123 meV per atom below the crystal. That structure has a formation energy of −2.821 eV per atom and 13.4 Å³ per atom, and is listed with 12 atoms in its primitive cell. On its own mesh of k-points, that structure's gap is 1.5 eV in r²SCAN. The Materials Project or the COD lists a sample in that space group.", "The PdF₂ in the mixture lies 2 meV per atom below its usual form, which is in space group P4_2/mnm (COD 2310524).", "No moments survive from a start with parallel spins.", "The band gap is indirect, from the zone-boundary point k = (0.5, 0, 0.5) to the zone-boundary point k = (0.5, 0.5, 0.5). The least direct gap lies at the zone-boundary point k = (0.5, 0.5, 0.5). Here k is in the reciprocal axes of the conventional cell."]}, "run_times": {"relaxation_and_ground_state": ["The learned potential PET-MAD, first guess at the structure, which DFT may not use (6 atoms): 11 s on 4 vCPUs (AMD EPYC).", "r²SCAN single point, 2 runs (6 atoms): 6 s (5×5×5 k-mesh, spin-polarised) and 7 s (8×8×8 k-mesh) on 4 vCPUs (AMD EPYC).", "r²SCAN relaxation (6 atoms, 5×5×5 k-mesh, 5 steps): 7 s on 4 vCPUs (AMD EPYC).", "r²SCAN single point with band energies, 2 runs (6 atoms, 5×5×5 k-mesh): 5 s (bands at 23 k-points) and 7 s (bands at 66 k-points) on 4 vCPUs (AMD EPYC).", "Together these used 2.9 vCPU-minutes."]}}